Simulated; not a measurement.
{"formula": "CaIr4B4", "space_group": "P4_2/n", "property": "Mössbauer parameters", "of": {"nucleus": "193Ir"}, "method": {"name": "r²SCAN", "program": "dft", "known_error": "These runs use's own PAW data, which differ from the ground state's."}, "notes": ["Spin–orbit coupling is left out, which can move the gradients at and beside Ir. In our tests it moved some heavy elements' by next to nothing, and Bi's in Bi₂Se₃ by over half."], "structure": {"origin_choice": 2, "cell": {"a": 7.592, "c": 3.968}, "sites": [["Ca", "2a", 0.25, 0.25, 0.25], ["Ir", "8g", 0.0957, 0.6381, 0.1412], ["B", "8g", 0.0282, 0.9069, 0.1408]], "relaxed_in": "r²SCAN", "starting_structure": "a calculated one from the Alexandria database"}, "values": {"sites": {"Ir": {"isomer_shift_mm_per_s": 0.09, "quadrupole_splitting_mm_per_s": 2.14, "Vzz_1e21_V_per_m2": 12.9, "asymmetry": 0.7, "Vzz_axis": "at 75° to its shortest bond (to B)"}}}, "ground_state": {"method": "r²SCAN", "program": "dft", "energy_above_hull_meV_per_atom": 0, "magnetic_order": "none"}, "notes_on_the_results": {"notes": ["The parameters are for atoms at rest. Velocities are for the γ ray of 73 keV. The splitting has the sign of eQVzz, for the ground level's tabulated quadrupole moment Q of +751 mb (Stone, IAEA, INDC(NDS)-0833, 2021).", "By Löwdin's projections in the DFT code, Ir's d orbitals hold 7.84 electrons, and dxy + dx²−y² − (dxz + dyz)/2 − dz² is −0.21, with z along the axis of Vzz. These counts move charge from anions to cations, so they compare only between sites with like neighbours, and to about 0.03 electron. A positive imbalance makes Vzz more positive, but uneven p orbitals, which aren't counted, often outweigh it.", "The isomer shift is against Ir metal, from the density at the nucleus by a straight line that is fitted to the measured shifts of 7 sites. So few sites make the known error itself unsure, and five of them are complex ions, which we calculated in salts of our own choice."]}, "run_times": {"this_property": ["r²SCAN single point with electric field gradients (18 atoms, 792 k-points): 2.1 min on 4 vCPUs (Intel Xeon).", "r²SCAN single point with electric field gradients on a coarser k-mesh as a check (18 atoms, 400 k-points): 39 s on 4 vCPUs (Intel Xeon).", "r²SCAN single point (18 atoms, 400 k-points): 16 s on 16 vCPUs (AMD EPYC).", "Together these used 15 vCPU-minutes."]}}